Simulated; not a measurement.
{"formula": "C12H10FN3O", "space_group": "P2_1", "property": "Bader charges", "method": {"name": "r²SCAN+rVV10, with Bader's analysis of the density", "program": "our DFT code", "known_error": "In our tests on over 100 crystals, our DFT code's and VASP's mean charges of an element differed by 0.01 e in the median, and by about 0.3 e at most, in perchlorates, where our DFT code's match a calculation with all the electrons."}, "notes": ["Sites are numbered by element in the order of the structure's list, and are given only where an element's atoms differ by 0.05 e or more.", "A Bader charge is not an oxidation state: in a salt it's usually smaller, and in an alloy it also counts how the atoms share the space.", "Our own script averages the atoms' charges, and gives any maximum of the density on a bond between two like atoms of a non-metal or metalloid to those atoms.", "The remaining notes are on the crystal's structure and ground state.", "In a crystal of molecules, the gap in r²SCAN+rVV10 was typically 35 to 45% narrower than by G₀W₀ in our tests."], "values": {"mean_charges_e": {"C": 0.09, "H": 0.13, "O": -0.64, "N": -0.32, "F": -0.7}, "charges_of_unlike_sites_e": {"C1": 0.01, "C2": -0.03, "C3": -0.04, "C4": 0.29, "C5": -0.03, "C6": -0.01, "C7": 0.0, "C8": 0.4, "C9": 0.0, "C10": 0.45, "C11": 0.01, "C12": 0.0, "H1": 0.06, "H2": 0.09, "H3": 0.07, "H4": 0.53, "H5": 0.12, "H6": 0.06, "H7": 0.08, "H8": 0.08, "H9": 0.09, "H10": 0.07, "N1": -0.1, "N2": -0.81, "N3": -0.05}, "mean_basin_volumes_Å3": {"C": 10.7, "H": 5.9, "O": 14.9, "N": 10.5, "F": 15.9}}, "structure": {"cell": {"a": 9.495, "b": 5.297, "c": 10.812, "beta": 109.32}, "sites": [["C", "2a", 0.0156, 0, 0.2619], ["C", "2a", 0.0211, 0.8023, 0.179], ["C", "2a", 0.0914, 0.2726, 0.941], ["C", "2a", 0.1047, 0.6658, 0.7765], ["C", "2a", 0.2112, 0.4401, 0.9776], ["C", "2a", 0.2191, 0.6374, 0.8961], ["C", "2a", 0.3266, 0.5474, 0.5697], ["C", "2a", 0.3417, 0.3431, 0.655], ["C", "2a", 0.4064, 0.9713, 0.2252], ["C", "2a", 0.4242, 0.1724, 0.3109], ["C", "2a", 0.4444, 0.7135, 0.5869], ["C", "2a", 0.4757, 0.3054, 0.7576], ["H", "2a", 0.0849, 0.12, 1.0056], ["H", "2a", 0.1017, 0.0259, 0.3557], ["H", "2a", 0.1133, 0.67, 0.209], ["H", "2a", 0.1233, 0.2057, 0.5579], ["H", "2a", 0.2221, 0.5747, 0.4907], ["H", "2a", 0.299, 0.4171, 0.071], ["H", "2a", 0.312, 0.7677, 0.9233], ["H", "2a", 0.3014, 0.9441, 0.147], ["H", "2a", 0.435, 0.8729, 0.522], ["H", "2a", 0.4863, 0.1466, 0.823], ["O", "2a", 0.0004, 0.4022, 0.4167], ["N", "2a", 0.1095, 0.865, 0.6888], ["N", "2a", 0.2212, 0.18, 0.6346], ["N", "2a", 0.2276, 0.0023, 0.7212], ["F", "2a", 0.3087, 0.334, 0.2937]], "relaxed_in": "r²SCAN+rVV10", "starting_structure": "a measured one from the Crystallography Open Database"}, "ground_state": {"method": "r²SCAN+rVV10", "program": "our DFT code", "energy_above_hull_meV_per_atom": 362, "magnetic_order": "none"}, "notes_on_the_results": {"notes": ["The basins leave out 3% of the cell, where the density is under 0.001 electrons per bohr³."]}, "run_times": {"this_property": ["Our DFT code, r²SCAN+rVV10 single point with Bader charges (54 atoms, 80 k-points): 23 s on 16 vCPUs (AMD EPYC)."]}}